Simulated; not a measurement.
{"case": "Ir in place of Ni at the interface of NiSi(001) on Si(001)", "method": "The results below are calculated by density functional theory, and not measured. Each follows the name of its functional. The learned potential PET-MAD relaxed 264 starting structures. From its lowest, r²SCAN in our DFT code (PAW, 500 eV, Gaussian smearing of 0.1 eV) relaxed 23 to 0.02 eV/Å on a shifted 3×2 k-mesh, and gave the listed sites' values on 5×4. The slab has a dipole correction. Its two ends are held, at the distance that PET-MAD's relaxation or else the clean cell gave, unless r²SCAN's stress across it was over 0.3 GPa and so reset that. HSE06, also in our DFT code, ran on the whole cell at r²SCAN's structures. Its value is its difference from r²SCAN on 3×2, added to r²SCAN's. Taking that on 2×2 instead moves the energies and shifts that are given by up to 0.03 eV. For 1 of HSE06's sites our DFT code warned that a state with a gap or unpaired electrons might lie lower, which wasn't pursued. Band edges are the bulk crystal's in the same functional, placed in the cell by the potential at its atoms. For the lower density, only each region's lowest site, and any undistorted rival of a distorted one, were relaxed again by r²SCAN in a wider cell, with spin where they had it and values on 2×3. The meshes leave a change of under about 0.03 eV between the densities unresolved. A site has spin only where a moment is given. Nothing has spin–orbit coupling.", "check_against_measurements": "This method failed its check against measurements: r²SCAN missed 14 segregation and partition energies at silicides and germanides by 0.46 eV (root mean square), against 0.28 eV for guessing zero, though nearly all of those rest on one study each and about half weren't at equilibrium. Its shifts at the lowest site missed 22 measured changes in the effective barrier, mostly at unknown densities of dopant, by 0.26 eV, against 0.29 eV for guessing no change, and had the right sign for only 11 of the 15 that were 0.1 eV or more. No measurement tested the segregation energy from the semiconductor's interior, which site is lowest, the barriers themselves, or any value in HSE06 or at the lower density.", "numerical_checks": "In 24 cases at contacts, r²SCAN single points in VASP came within 0.08 eV of our DFT code's for one segregation energy each and any shift, and a finer k-mesh moved those by up to 0.04 eV. A longer search found no lower site for that energy but for a form of Se in Si that only a dense sheet can take. A slab thinner by a fifth moved four dopants' energies at one contact by up to 0.07 eV from the semiconductor's interior and 0.13 eV from the metal's.", "limits": "This is one ordered interface at 0 K, with one dopant atom in each cell. It has no steps, dislocations, vacancies, clusters or second phases, which can dominate a real sample, and nothing tests whether so much of the dopant would dissolve.", "interface": "Calculated figures here are r²SCAN's, unless another method is named. NiSi (MnP type, space group Pnma, with a = 5.11, b = 3.35 and c = 5.57 Å before straining) is laid with its (001) face on Si(001), and its [2 1 0] direction along the semiconductor's [0 1 0]. The semiconductor has r²SCAN's own lattice, and the contact is strained to fit it, by +1.3% along that direction and +2.7% across it, with a shear strain of 0.5%. That leaves it under a mean tension of 3.5 GPa, which a relaxed film lacks. That stress lowers a dopant's energy inside the contact by about 0.11 eV for each 5 Å³ that it adds, and does the opposite for one that shrinks the crystal. This orientation was picked because it fits a small cell, and needn't be the one in which a real film grows. The Si ends in a plane of 5 Si (a whole one has 6), with 1 bond between those atoms. The next plane has 1 Ni, and the one over it 6 Si. At the interface, 1 Si and 1 Ni lie off the contact's own sites, and are counted with it. The bonds from the semiconductor to the contact, up to 1.2 times the sum of the covalent radii, are 8 Si–Ni of 2.30 to 2.79 Å and 7 Si–Si of 2.32 to 2.61 Å. The slab has 30 Å of the semiconductor under 17 Å of the contact. The contact's far face is held on the strained crystal's sites, and is bare. Hydrogen closes every bond of the semiconductor's far face. The learned potential PET-MAD searched over where each crystal ends and how the two lie, with single atoms of Ni and Si added or removed, and r²SCAN relaxed 10 of its lowest structures. The lowest of those was taken. Short anneals with that potential then found no lower arrangement of the same atoms, and in r²SCAN another is only 0.07 eV higher. The search may have missed a lower structure, and kept only abrupt ones, so any mixing or further reaction of the two crystals is left out. The structure wasn't compared with a measured one.", "definitions": "The segregation energy is that of the cell with Ir on the lowest site found at the interface, less that with it on the lowest found in one side's interior, both in place of Ni. It is negative where the dopant prefers the interface, which reaches from about 3.4 Å under the boundary to 3.7 Å over it. The boundary is the height at which Si, below, meets NiSi. The energies in sites count from that lowest site at the interface. Every cell is neutral and has one dopant, so in an interior too the dopants form a sheet. Its carriers can pass to the other side, 1 to 2 nm away, so that reference isn't a bulk crystal's at a set Fermi level. The shift is the doped cell's barrier for electrons less the clean cell's, from the electrostatic potential at the deep atoms of each side, so that it includes any band bending in the first 1 to 2 nm. The barrier for holes changes by as much the other way. A barrier lies between the Fermi level and a band edge of bulk Si, and is negative where the Fermi level is in that band. Ir was also tried in place of Si or as an interstitial, with DFT only where the potential put that near the lowest. Sites that replace different atoms are compared at the chemical potentials that the crystals Si and NiSi set.", "warnings": ["In r²SCAN the fit leaves NiSi under a mean tension of 3.5 GPa, which can move a misfitting dopant's energy there by tenths of an eV from a relaxed film's."], "dopant_density_in_1e14_per_cm2": 1.12, "segregation_energy_eV": {"from the interior of NiSi": {"r2SCAN": -0.09, "HSE06": -0.07}}, "electron_barrier_shift_eV": {"r2SCAN": 0.01, "HSE06": 0.01}, "lowest_site_at_the_interface": {"relaxed_in": "r2SCAN", "place": "the fourth atomic layer of NiSi", "sort": "in place of Ni", "height_over_the_boundary_A": 2.4, "neighbours": "6 Si at 2.40 to 2.50 Å and 4 Ni at 2.68 to 2.93 Å", "replaces_atom": 184}, "barriers_eV": {"r2SCAN": {"clean": {"for electrons": 0.67, "for holes": 0.11}, "doped": {"for electrons": 0.68, "for holes": 0.1}}, "HSE06": {"clean": {"for electrons": 0.9, "for holes": 0.25}, "doped": {"for electrons": 0.91, "for holes": 0.24}}}, "at_a_lower_density_in_r2SCAN": {"dopant_density_in_1e14_per_cm2": 0.56, "segregation_energy_eV": {"from the interior of NiSi": -0.09}, "electron_barrier_shift_eV": 0.0, "neighbours_at_the_interface": "6 Si at 2.40 to 2.50 Å and 4 Ni at 2.68 to 2.93 Å"}, "over_all_sorts_of_site_in_r2SCAN": {"lowest_sort": {"at the interface": "in place of Ni", "inside Si": "in place of Si", "inside NiSi": "in place of Ni"}, "segregation_energy_eV": {"from the interior of Si": -2.13, "from the interior of NiSi": -0.09}, "electron_barrier_shift_eV": 0.01}, "sites": [{"relaxed_in": "r2SCAN", "place": "the interior of Si", "sort": "in place of Si", "height_over_the_boundary_A": -13.7, "neighbours": "4 Si at 2.31 to 2.32 Å", "replaces_atom": 65, "counts_as_the_interface": false, "energy_eV": {"r2SCAN": 2.13}, "raises_the_upper_ends_levels_against_the_lowers_by_eV": {"r2SCAN": 0.5}}, {"relaxed_in": "r2SCAN", "place": "the third atomic layer of NiSi", "sort": "in place of Ni", "height_over_the_boundary_A": 1.8, "neighbours": "6 Si at 2.37 to 2.49 Å and 3 Ni at 2.65 to 2.87 Å", "replaces_atom": 167, "counts_as_the_interface": true, "energy_eV": {"r2SCAN": 0.09}, "electron_barrier_shift_eV": {"r2SCAN": -0.06}}, {"relaxed_in": "r2SCAN", "place": "the third atomic layer of NiSi", "sort": "in place of Ni", "height_over_the_boundary_A": 1.9, "neighbours": "6 Si at 2.37 to 2.46 Å and 2 Ni at 2.67 to 2.74 Å", "replaces_atom": 175, "counts_as_the_interface": true, "energy_eV": {"r2SCAN": 0.05, "HSE06": 0.05}, "electron_barrier_shift_eV": {"r2SCAN": 0.01, "HSE06": 0.01}}, {"relaxed_in": "r2SCAN", "place": "the fourth atomic layer of NiSi", "sort": "in place of Ni", "height_over_the_boundary_A": 2.4, "neighbours": "6 Si at 2.33 to 2.54 Å and 4 Ni at 2.68 to 2.95 Å", "replaces_atom": 176, "counts_as_the_interface": true, "energy_eV": {"r2SCAN": 0.11}, "electron_barrier_shift_eV": {"r2SCAN": -0.01}}, {"relaxed_in": "r2SCAN", "place": "the fourth atomic layer of NiSi", "sort": "in place of Ni", "height_over_the_boundary_A": 2.4, "neighbours": "6 Si at 2.40 to 2.50 Å and 4 Ni at 2.68 to 2.93 Å", "replaces_atom": 184, "counts_as_the_interface": true, "energy_eV": {"r2SCAN": 0.0, "HSE06": 0.0}, "electron_barrier_shift_eV": {"r2SCAN": 0.01, "HSE06": 0.01}}, {"relaxed_in": "r2SCAN", "place": "the interior of NiSi", "sort": "in place of Ni", "height_over_the_boundary_A": 7.4, "neighbours": "6 Si at 2.36 to 2.47 Å and 4 Ni at 2.67 to 2.78 Å", "replaces_atom": 224, "counts_as_the_interface": false, "energy_eV": {"r2SCAN": 0.12}}, {"relaxed_in": "r2SCAN", "place": "the interior of NiSi", "sort": "in place of Ni", "height_over_the_boundary_A": 8.0, "neighbours": "6 Si at 2.36 to 2.48 Å and 4 Ni at 2.66 to 2.77 Å", "replaces_atom": 225, "counts_as_the_interface": false, "energy_eV": {"r2SCAN": 0.09, "HSE06": 0.07}}], "change_in_an_electrons_potential_energy": {"about": "In r²SCAN, with the dopant on that lowest site: the median over the other atoms in slices of 4 Å, against the deep atoms of Si.", "height_over_the_boundary_A": [-29, -26, -22, -18, -14, -10, -5, -2, 2, 6, 10, 14, 16], "eV": [0.0, 0.0, 0.0, 0.0, 0.0, 0.0, 0.0, 0.0, 0.01, 0.0, -0.01, -0.01, -0.01]}, "structures": {"about": "Cartesian positions in Å, both relaxed in r²SCAN. The doped one has the lowest site at the interface, and began from PET-MAD's relaxed structure. Atoms count from 1.", "cell": [[3.8496, 7.6993, 0.0], [-7.6993, 7.6993, 0.0], [0.0, 0.0, 60.9708]], "boundary_z": 37.75, "held_atoms": [1, 2, 9, 10, 17, 18, 25, 26, 33, 34, 41, 42, 49, 50, 51, 52, 53, 54, 55, 56, 57, 58, 59, 60, 204, 205, 206, 207, 220, 221, 222, 223, 236, 237, 238, 239, 252, 253, 254, 255, 268, 269, 270, 271], "clean": ["Si 3.535 7.681 7.873", "Si 0.033 1.907 9.158", "Si -5.745 5.756 10.518", "Si -5.783 7.681 11.877", "Si -0.008 11.530 13.237", "Si -3.854 5.755 14.597", "Si 1.920 9.605 15.958", "Si -1.929 3.830 17.319", "Si -0.315 3.832 7.873", "Si 0.033 5.756 9.159", "Si -5.746 9.605 10.518", "Si 1.917 3.831 11.877", "Si -3.858 7.680 13.237", "Si -3.854 9.605 14.598", "Si -1.929 5.755 15.958", "Si -1.929 7.679 17.318", "Si -0.315 7.681 7.873", "Si 0.033 9.606 9.159", "Si 1.954 5.756 10.518", "Si 1.917 7.681 11.877", "Si -3.858 11.530 13.237", "Si -3.854 13.454 14.597", "Si -1.929 9.605 15.958", "Si -1.929 11.529 17.319", "Si -0.315 11.531 7.873", "Si -3.817 5.756 9.159", "Si -1.896 1.906 10.518", "Si -1.933 3.831 11.877", "Si 3.842 7.680 13.237", "Si -0.005 1.906 14.597", "Si -1.930 13.454 15.958", "Si -5.779 7.679 17.318", "Si -4.165 7.681 7.873", "Si -3.817 9.606 9.159", "Si -1.896 5.756 10.518", "Si -1.933 7.681 11.877", "Si -0.008 3.831 13.237", "Si -0.005 5.755 14.597", "Si -5.779 9.605 15.958", "Si -5.779 11.529 17.319", "Si -4.164 11.531 7.873", "Si -3.816 13.456 9.159", "Si -1.896 9.605 10.518", "Si -1.933 11.530 11.877", "Si -0.008 7.680 13.237", "Si -0.005 9.605 14.598", "Si 1.920 5.755 15.958", "Si 1.920 7.679 17.318", "H 2.062 7.680 7.670", "H -7.448 7.681 6.500", "H 0.252 3.832 6.500", "H -1.788 3.831 7.670", "H -1.788 7.683 7.670", "H 0.252 7.680 6.501", "H -1.788 11.531 7.670", "H -3.599 3.832 6.500", "H -5.638 7.681 7.670", "H -3.597 7.682 6.500", "H -5.637 11.531 7.671", "H -3.597 11.531 6.501", "Si -3.854 15.378 18.679", "Si -0.004 1.904 20.039", "Si -1.928 13.454 21.402", "Si -5.778 7.680 22.763", "Si -0.003 11.527 24.118", "Si -3.856 5.751 25.477", "Si 1.924 9.603 26.849", "Si -1.931 3.830 28.212", "Si -3.853 15.369 29.562", "Si -0.005 3.830 18.680", "Si -0.004 5.755 20.040", "Si -5.779 9.603 21.399", "Si -5.778 11.527 22.759", "Si -3.853 7.681 24.125", "Si -3.852 9.607 25.487", "Si -1.932 5.746 26.836", "Si -1.925 7.673 28.185", "Si -0.009 3.836 29.577", "Si -0.004 7.679 18.678", "Si -0.004 9.603 20.039", "Si 1.921 5.755 21.402", "Si 1.921 7.679 22.764", "Si -3.852 11.526 24.119", "Si -3.852 13.449 25.479", "Si -1.923 9.611 26.846", "Si -1.925 11.536 28.213", "Si -0.003 7.657 29.543", "Si -0.004 11.529 18.680", "Si -3.854 5.755 20.040", "Si 1.921 9.602 21.400", "Si -1.928 3.829 22.758", "Si -3.853 15.379 24.125", "Si -0.003 1.907 25.485", "Si -1.929 13.452 26.841", "Si -5.780 7.679 28.197", "Si -0.003 11.531 29.582", "Si -3.854 7.679 18.678", "Si -3.854 9.603 20.039", "Si -1.929 5.756 21.401", "Si -1.928 7.680 22.763", "Si -0.004 3.827 24.118", "Si -0.004 5.748 25.481", "Si -5.779 9.610 26.848", "Si -5.777 11.531 28.218", "Si -3.848 7.685 29.541", "Si -3.854 11.529 18.680", "Si -3.853 13.454 20.041", "Si -1.929 9.602 21.399", "Si -1.928 11.526 22.758", "Si -0.003 7.679 24.126", "Si 0.000 9.606 25.484", "Si 1.923 5.744 26.839", "Si 1.926 7.666 28.195", "Si -3.847 11.535 29.580", "Si -0.022 1.896 30.914", "Si -5.741 5.768 32.292", "Si -5.772 7.706 33.649", "Si 0.009 11.466 35.071", "Si -4.063 5.712 36.398", "Si -1.727 1.905 37.974", "Si -0.002 5.762 30.946", "Si -5.784 9.593 32.247", "Si -5.773 11.502 33.606", "Si -3.907 7.696 35.088", "Si -3.691 9.689 36.354", "Si -2.002 5.783 37.556", "Si -0.018 9.568 30.900", "Si 1.926 5.772 32.310", "Si 1.911 7.706 33.685", "Si -3.771 11.503 34.866", "Si -3.848 13.397 36.214", "Si -2.267 7.785 38.707", "Si -3.834 5.784 30.920", "Si 1.890 9.587 32.263", "Si -1.997 3.822 33.589", "Si 0.010 0.012 35.015", "Si 0.012 1.956 36.363", "Si -2.168 13.195 37.837", "Si -3.844 9.594 30.916", "Si -1.930 5.791 32.313", "Si -1.928 7.685 33.750", "Si -0.072 3.782 34.877", "Si -0.032 5.691 36.228", "Si -5.747 10.341 37.471", "Si -3.840 13.460 30.950", "Si -1.921 9.555 32.285", "Si -1.840 11.497 33.589", "Si 0.027 7.764 35.120", "Si 0.037 9.645 36.636", "Si 1.928 5.040 37.331", "Ni -5.861 9.662 39.691", "Ni 0.779 4.334 40.373", "Si -3.802 9.717 38.960", "Si -4.628 11.447 40.749", "Ni -2.969 8.458 42.410", "Ni -4.143 10.689 43.003", "Si -5.232 9.022 41.822", "Si 1.263 3.597 43.589", "Ni -0.466 6.515 39.768", "Ni -1.244 9.086 40.318", "Si 1.891 6.129 39.381", "Si 0.825 8.195 40.809", "Ni 2.346 5.218 42.394", "Ni 1.210 7.523 43.044", "Si 0.089 5.824 41.917", "Si -1.030 8.241 43.635", "Ni -2.566 11.567 39.612", "Ni -3.786 13.638 40.447", "Si -0.415 10.983 39.132", "Si -5.179 5.426 40.746", "Ni 0.052 9.830 42.382", "Ni -1.050 12.223 43.012", "Si -2.165 10.650 41.739", "Si -3.324 12.884 43.521", "Ni 2.879 8.185 39.696", "Ni -2.376 2.676 40.278", "Si -6.408 7.429 39.241", "Si -0.033 2.162 40.918", "Ni -6.016 6.835 42.350", "Ni 0.485 1.402 43.096", "Si 3.219 7.462 41.904", "Si -1.842 2.031 43.618", "Ni -3.042 5.229 39.689", "Ni -4.279 7.652 40.189", "Si -1.078 4.114 39.054", "Si -2.252 6.872 41.066", "Ni -0.762 3.649 42.432", "Ni -1.870 5.993 43.142", "Si -2.930 4.332 41.829", "Si -4.090 6.748 43.606", "Ni -1.899 9.864 37.856", "Ni -5.660 9.812 45.120", "Ni 0.883 4.401 45.786", "Si -3.396 9.184 44.576", "Si -4.540 11.441 46.317", "Ni -2.997 8.345 47.832", "Ni -5.662 9.812 50.557", "Ni 0.883 4.413 51.214", "Ni -4.153 10.652 48.504", "Si -3.394 9.131 50.017", "Si -5.266 9.025 47.302", "Si 1.271 3.621 49.037", "Si -4.553 11.446 51.802", "Ni -3.007 8.348 53.259", "Ni -4.162 10.658 53.937", "Si -5.272 9.029 52.725", "Si 1.272 3.640 54.471", "Ni -0.269 6.713 45.117", "Ni -1.424 9.052 45.796", "Si 1.985 6.023 44.569", "Si 0.834 8.346 46.332", "Ni 2.389 5.254 47.828", "Ni -0.272 6.728 50.559", "Ni -1.425 9.032 51.223", "Ni 1.233 7.555 48.509", "Si 1.997 6.041 50.020", "Si 0.123 5.926 47.297", "Si -1.034 8.247 49.049", "Si 0.834 8.366 51.802", "Ni 2.382 5.269 53.259", "Ni 1.227 7.579 53.937", "Si 0.117 5.949 52.725", "Si -1.038 8.259 54.471", "Ni -2.580 11.380 45.085", "Ni -3.731 13.657 45.746", "Si -0.329 10.685 44.543", "Si -1.472 12.988 46.323", "Ni 0.073 9.875 47.836", "Ni -2.580 11.353 50.559", "Ni -3.732 13.654 51.218", "Ni -1.078 12.191 48.509", "Si -0.315 10.665 50.019", "Si -2.190 10.575 47.287", "Si -3.342 12.871 49.044", "Si -1.473 12.986 51.803", "Ni 0.073 9.888 53.259", "Ni -1.082 12.198 53.937", "Si -2.192 10.569 52.725", "Si -3.347 12.879 54.471", "Ni 2.803 8.238 45.111", "Ni -2.222 2.855 45.793", "Si -6.454 7.588 44.573", "Si 0.059 2.181 46.320", "Ni -6.080 6.805 47.826", "Ni 2.806 8.269 50.560", "Ni -2.194 2.874 51.222", "Ni 0.459 1.401 48.505", "Si -6.474 7.587 50.016", "Si 3.204 7.461 47.295", "Si -1.810 2.081 49.048", "Si 0.065 2.207 51.802", "Ni -6.087 6.809 53.259", "Ni 0.458 1.419 53.937", "Si 3.197 7.489 52.725", "Si -1.807 2.100 54.471", "Ni -3.364 5.193 45.120", "Ni -4.494 7.520 45.782", "Si -1.099 4.472 44.618", "Si -2.240 6.822 46.326", "Ni -0.705 3.707 47.825", "Ni -3.352 5.193 50.558", "Ni -4.503 7.495 51.216", "Ni -1.845 6.022 48.505", "Si -1.086 4.501 50.016", "Si -2.967 4.398 47.293", "Si -4.109 6.712 49.042", "Si -2.245 6.828 51.801", "Ni -0.697 3.729 53.259", "Ni -1.852 6.039 53.937", "Si -2.962 4.410 52.725", "Si -4.117 6.719 54.471"], "doped": ["Si 3.535 7.681 7.819", "Si 0.033 1.907 9.105", "Si -5.746 5.755 10.465", "Si -5.784 7.680 11.825", "Si -0.010 11.529 13.185", "Si -3.857 5.755 14.546", "Si 1.918 9.605 15.907", "Si -1.933 3.830 17.269", "Si -0.315 3.832 7.819", "Si 0.033 5.756 9.105", "Si -5.746 9.605 10.465", "Si 1.915 3.831 11.824", "Si -3.859 7.680 13.185", "Si -3.857 9.605 14.546", "Si -1.932 5.755 15.907", "Si -1.933 7.679 17.268", "Si -0.315 7.681 7.819", "Si 0.033 9.606 9.105", "Si 1.954 5.756 10.464", "Si 1.915 7.680 11.824", "Si -3.860 11.529 13.185", "Si -3.857 13.454 14.546", "Si -1.932 9.604 15.908", "Si -1.933 11.529 17.269", "Si -0.315 11.531 7.819", "Si -3.817 5.756 9.105", "Si -1.896 1.906 10.465", "Si -1.934 3.831 11.824", "Si 3.840 7.680 13.185", "Si -0.007 1.906 14.546", "Si -1.932 13.454 15.907", "Si -5.783 7.679 17.268", "Si -4.165 7.681 7.819", "Si -3.817 9.606 9.105", "Si -1.896 5.755 10.465", "Si -1.934 7.680 11.824", "Si -0.010 3.830 13.185", "Si -0.007 5.755 14.546", "Si -5.782 9.605 15.907", "Si -5.783 11.529 17.269", "Si -4.164 11.531 7.820", "Si -3.816 13.456 9.105", "Si -1.896 9.605 10.464", "Si -1.934 11.530 11.824", "Si -0.010 7.680 13.185", "Si -0.007 9.605 14.546", "Si 1.917 5.754 15.907", "Si 1.917 7.679 17.268", "H 2.062 7.680 7.616", "H -7.448 7.681 6.446", "H 0.252 3.832 6.446", "H -1.788 3.831 7.616", "H -1.788 7.683 7.617", "H 0.252 7.680 6.447", "H -1.788 11.531 7.617", "H -3.599 3.832 6.446", "H -5.638 7.681 7.616", "H -3.597 7.682 6.446", "H -5.637 11.531 7.617", "H -3.597 11.531 6.447", "Si -3.858 15.378 18.629", "Si -0.009 1.904 19.990", "Si -1.933 13.454 21.354", "Si -5.784 7.680 22.716", "Si -0.009 11.527 24.071", "Si -3.863 5.752 25.431", "Si 1.916 9.604 26.804", "Si -1.940 3.830 28.168", "Si -3.863 15.369 29.516", "Si -0.009 3.830 18.630", "Si -0.009 5.755 19.992", "Si -5.784 9.603 21.351", "Si -5.784 11.527 22.712", "Si -3.859 7.682 24.078", "Si -3.859 9.608 25.442", "Si -1.940 5.746 26.791", "Si -1.934 7.674 28.140", "Si -0.018 3.837 29.536", "Si -0.008 7.679 18.629", "Si -0.009 9.603 19.990", "Si 1.916 5.755 21.354", "Si 1.915 7.680 22.717", "Si -3.858 11.526 24.072", "Si -3.860 13.449 25.433", "Si -1.931 9.612 26.801", "Si -1.933 11.539 28.169", "Si -0.012 7.659 29.498", "Si -0.009 11.529 18.630", "Si -3.858 5.755 19.992", "Si 1.915 9.602 21.352", "Si -1.934 3.829 22.710", "Si -3.859 15.379 24.079", "Si -0.010 1.908 25.439", "Si -1.936 13.453 26.795", "Si -5.789 7.680 28.153", "Si -0.012 11.534 29.540", "Si -3.858 7.679 18.629", "Si -3.859 9.603 19.990", "Si -1.934 5.756 21.353", "Si -1.934 7.680 22.716", "Si -0.010 3.827 24.071", "Si -0.012 5.748 25.434", "Si -5.786 9.611 26.803", "Si -5.786 11.532 28.175", "Si -3.856 7.687 29.497", "Si -3.858 11.529 18.631", "Si -3.858 13.454 19.992", "Si -1.934 9.602 21.351", "Si -1.934 11.526 22.711", "Si -0.010 7.679 24.079", "Si -0.007 9.607 25.439", "Si 1.915 5.744 26.793", "Si 1.917 7.666 28.150", "Si -3.856 11.539 29.536", "Si -0.035 1.894 30.869", "Si -5.750 5.768 32.253", "Si -5.778 7.708 33.608", "Si 0.003 11.475 35.035", "Si -4.073 5.711 36.376", "Si -1.724 1.921 37.939", "Si -0.013 5.765 30.905", "Si -5.795 9.591 32.199", "Si -5.789 11.498 33.556", "Si -3.919 7.693 35.060", "Si -3.708 9.689 36.323", "Si -2.007 5.793 37.547", "Si -0.029 9.569 30.857", "Si 1.916 5.776 32.270", "Si 1.896 7.711 33.648", "Si -3.792 11.493 34.815", "Si -3.866 13.392 36.144", "Si -2.280 7.820 38.659", "Si -3.844 5.787 30.879", "Si 1.878 9.589 32.221", "Si -2.010 3.827 33.545", "Si 0.003 0.019 34.969", "Si 0.001 1.964 36.317", "Si -2.202 13.156 37.768", "Si -3.853 9.597 30.872", "Si -1.941 5.798 32.273", "Si -1.941 7.693 33.715", "Si -0.084 3.789 34.832", "Si -0.058 5.697 36.188", "Si -5.771 10.379 37.432", "Si -3.850 13.463 30.909", "Si -1.932 9.558 32.244", "Si -1.850 11.498 33.552", "Si 0.012 7.775 35.089", "Si 0.031 9.663 36.609", "Si 1.914 5.070 37.279", "Ni -5.916 9.735 39.660", "Ni 0.781 4.347 40.361", "Si -3.845 9.781 38.905", "Si -4.635 11.472 40.728", "Ni -2.935 8.460 42.407", "Ni -4.138 10.692 42.984", "Si -5.250 9.054 41.803", "Si 1.274 3.603 43.589", "Ni -0.461 6.515 39.739", "Ni -1.247 9.071 40.299", "Si 1.883 6.141 39.339", "Si 0.828 8.197 40.785", "Ni 2.355 5.227 42.387", "Ni 1.218 7.522 43.028", "Si 0.093 5.829 41.901", "Si -1.020 8.232 43.635", "Ni -2.573 11.581 39.588", "Ni -3.795 13.652 40.411", "Si -0.428 10.970 39.122", "Si -5.184 5.403 40.747", "Ni 0.045 9.817 42.374", "Ni -1.047 12.217 43.002", "Si -2.163 10.654 41.715", "Si -3.316 12.892 43.514", "Ni 2.885 8.200 39.663", "Ni -2.381 2.680 40.264", "Si -6.469 7.431 39.108", "Si -0.053 2.175 40.915", "Ni -6.008 6.841 42.346", "Ni 0.475 1.409 43.090", "Si 3.227 7.467 41.878", "Si -1.844 2.031 43.610", "Ni -3.028 5.178 39.677", "Ir -4.297 7.648 40.109", "Si -1.068 4.108 39.030", "Si -2.216 6.842 41.065", "Ni -0.748 3.656 42.442", "Ni -1.864 5.983 43.141", "Si -2.922 4.312 41.830", "Si -4.081 6.751 43.605", "Ni -1.916 9.897 37.822", "Ni -5.655 9.813 45.114", "Ni 0.895 4.405 45.784", "Si -3.397 9.183 44.563", "Si -4.535 11.442 46.316", "Ni -2.997 8.344 47.830", "Ni -5.660 9.813 50.556", "Ni 0.884 4.413 51.212", "Ni -4.150 10.652 48.502", "Si -3.393 9.130 50.015", "Si -5.263 9.025 47.298", "Si 1.274 3.622 49.035", "Si -4.553 11.447 51.802", "Ni -3.007 8.349 53.259", "Ni -4.162 10.658 53.937", "Si -5.272 9.029 52.725", "Si 1.272 3.640 54.471", "Ni -0.265 6.709 45.115", "Ni -1.426 9.050 45.791", "Si 1.992 6.028 44.560", "Si 0.834 8.345 46.330", "Ni 2.394 5.256 47.827", "Ni -0.271 6.728 50.559", "Ni -1.425 9.032 51.222", "Ni 1.236 7.556 48.508", "Si 1.999 6.041 50.018", "Si 0.126 5.926 47.297", "Si -1.033 8.246 49.047", "Si 0.834 8.366 51.802", "Ni 2.382 5.269 53.259", "Ni 1.227 7.579 53.937", "Si 0.117 5.949 52.725", "Si -1.038 8.259 54.471", "Ni -2.579 11.380 45.076", "Ni -3.727 13.658 45.743", "Si -0.329 10.681 44.537", "Si -1.471 12.987 46.320", "Ni 0.074 9.874 47.834", "Ni -2.579 11.353 50.559", "Ni -3.730 13.655 51.218", "Ni -1.076 12.190 48.506", "Si -0.315 10.665 50.018", "Si -2.188 10.574 47.283", "Si -3.339 12.871 49.045", "Si -1.471 12.986 51.804", "Ni 0.073 9.888 53.259", "Ni -1.082 12.198 53.937", "Si -2.192 10.569 52.725", "Si -3.347 12.879 54.471", "Ni 2.804 8.239 45.107", "Ni -2.223 2.851 45.790", "Si -6.453 7.589 44.559", "Si 0.061 2.182 46.315", "Ni -6.078 6.804 47.825", "Ni 2.807 8.269 50.559", "Ni -2.192 2.875 51.220", "Ni 0.460 1.401 48.501", "Si -6.474 7.588 50.015", "Si 3.206 7.462 47.290", "Si -1.809 2.081 49.045", "Si 0.067 2.207 51.801", "Ni -6.087 6.809 53.259", "Ni 0.458 1.419 53.937", "Si 3.197 7.489 52.725", "Si -1.807 2.100 54.471", "Ni -3.364 5.190 45.116", "Ni -4.494 7.519 45.780", "Si -1.094 4.469 44.625", "Si -2.241 6.822 46.322", "Ni -0.701 3.707 47.821", "Ni -3.352 5.192 50.557", "Ni -4.503 7.496 51.216", "Ni -1.843 6.021 48.503", "Si -1.085 4.502 50.013", "Si -2.965 4.397 47.290", "Si -4.108 6.711 49.041", "Si -2.244 6.828 51.800", "Ni -0.697 3.729 53.259", "Ni -1.852 6.039 53.937", "Si -2.962 4.410 52.725", "Si -4.117 6.719 54.471"]}, "run_times": ["r²SCAN relaxation in our DFT code, 24 runs (271 to 272 atoms): 402 to 862 s each on 16 vCPUs (AMD EPYC).", "search of the dopant's sites with the learned potential PET-MAD (271 atoms): 1,361 s on 16 vCPUs (AMD EPYC).", "r²SCAN single point in our DFT code, 10 runs (2 to 271 atoms): 3 to 356 s each on 16 vCPUs (AMD EPYC).", "r²SCAN single point in our DFT code, 12 runs (271 to 542 atoms): 358 to 763 s each on 32 vCPUs (AMD EPYC).", "HSE06 single point in our DFT code, 4 runs (271 atoms): 655 to 1,128 s each on 60 vCPUs (Intel Xeon).", "HSE06 single point in our DFT code, 4 runs (271 atoms): 398 to 539 s each on 32 vCPUs (AMD EPYC).", "r²SCAN relaxation in our DFT code, 3 runs (542 atoms): 589 to 887 s each on 60 vCPUs (AMD EPYC, Intel Xeon).", "r²SCAN band edges of a bulk crystal in our DFT code, 2 runs (2 atoms): 5 s each on 16 vCPUs (AMD EPYC).", "HSE06 band edges of a bulk crystal in our DFT code (2 atoms): 7 s on 16 vCPUs (AMD EPYC)."]}